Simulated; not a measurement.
{"material": "amorphous SiO₂/largely crystalline HfO₂ with an oxide layer of 75% Ho and 25% Gd", "family": "dipole layers between amorphous silica and largely crystalline hafnia", "design": {"dopant": "Ho", "codopant": "Gd", "share": 25}, "added_cations_1e14_per_cm2": {"Gd": 1.81, "Ho": 5.44}, "method": "Learned potentials made this structure. NEP89 quenched the two films, and PET-MAD relaxed them, and then, with every mass set to 25 u, melted the middle of the stack at 5000 K, held it at 3200 K for 4.5 ps, cooled it to 1400 K in 9 ps and then to 100 K, and relaxed it. r²SCAN in VASP at 420 eV (PAW, Γ point, dipole correction) then relaxed it for up to 12 steps, towards 0.12 eV/Å. Atoms tagged 0 stayed where the potentials put them, and those tagged 2 moved as one body. A threshold shift is the vacuum step of a blank, which is the same stack with a layer of HfO₂, less this stack's. The learned potential is poor for open 4f shells, so it melted Y in place of Gd, and only the DFT relaxation tells the two apart. There Gd is trivalent, with its 4f electrons held in the core, so their levels are left out of the gap. The learned potential is poor for open 4f shells, so it melted Y in place of Ho, and only the DFT relaxation tells the two apart. There Ho is trivalent, with its 4f electrons held in the core, so their levels are left out of the gap. Our DFT code has no PAW file of Eu, Gd or Yb with 4f in the core, so VASP calculated these cells. The undoped ones are our DFT code's.", "check_against_measurements": "This method missed its check: for six elements, differences between mean shifts were 0.32 V off, where 0.25 was allowed and predicting no change gives 0.44. That supports a large change's direction, and not its size. The other quantities are unchecked. Measured with Gd alone, in other stacks: about −0.35 V from a cap of unknown dose, though +0.11 V without the gate's silicon overlayer (Caraveo-Frescas et al., Applied Physics Letters, 2012). No measured shift was compared for Ho.", "limits": "There is no silicon channel, gate metal or fixed charge, and the layer was put at the interface by hand. The potentials have no explicit long-range electrostatics. PET-MAD's energies favour large dipoles more than r²SCAN's do, so it probably exaggerates differences between layers. The slab's free faces can set its gap. The melt's height is fixed by an assumed volume for each oxide, which the added thickness mostly repeats.", "note": "This is one small glass. Its step scatters from glass to glass by 0.6 to 1.2 V, depending on the layer, so only the mean of many is a prediction. A state's shares are of its weight inside VASP's PAW spheres, and another division would give other shares.", "caution": "Some of these results are doubtful; see the notes after them.", "zero_of_the_shifts": "The blank only adds HfO₂ to HfO₂, which should shift nothing, yet its vacuum step lies 0.26 ± 0.05 V from that of the stack with no layer, for an unknown cause. So the zero of these shifts is unsure by about that much, and those from the blank were mostly more negative than the measured ones. This layer's mean shift is negative from the blank and positive from the stack with no layer, so the calculation doesn't show which way it moves a threshold.", "threshold_shift_of_all_cells_V": {"mean": -0.245, "standard_error": 0.076, "cells": 127, "mean_from_the_stack_with_no_layer": 0.015}, "r2SCAN": {"vacuum_step_hafnia_less_silica_eV": -0.335, "slab_gap_eV": 3.441, "highest_filled_state_shares": {"O": 0.92, "Si": 0.0, "Hf": 0.08, "Gd": 0.0, "Ho": 0.0}, "lowest_empty_state_shares": {"O": 0.18, "Si": 0.03, "Hf": 0.07, "Gd": 0.18, "Ho": 0.54}, "threshold_shift_V": -1.048, "largest_force_left_eV_per_angstrom": 0.306, "dopants": {"Gd": {"effective_coordination_number": 4.72, "oxygen_bond_angstrom": 2.249, "share_of_its_oxygens_on_Si": 0.4, "share_of_its_oxygens_on_Hf": 0.6}, "Ho": {"effective_coordination_number": 5.06, "oxygen_bond_angstrom": 2.244, "share_of_its_oxygens_on_Si": 0.72, "share_of_its_oxygens_on_Hf": 0.45}}, "Si_O_Si_bridges": 37, "oxygens_on_one_Si": 22, "O_O_bonds": 0}, "structure_from_the_learned_potentials": {"cell_angstrom": [10.5, 10.5, 29.0], "elements": "O O O O O O O O Si O Si O O O Si O Si O O Si O Si O O Si Si Si O O O Si O O O Si O Si O O O Si O O O O O O O O Si Si Si Si O Si O O O O Si O O Si O Si O Si O O O Si Si Hf O O Hf Hf O O O O Hf O O O O O Hf O Hf O O O O Hf O O Hf O Hf O Hf O O O O O O Hf O O O O Hf Hf Hf O Hf O O Hf O O O Hf O Hf O O O Hf Hf O O Hf O Hf O O O Hf O Hf O Gd O Ho O Ho O O Ho O O O O O Ho Ho Gd O O O Ho", "tags": "00101010110110110010100000011110010101010110100010100010111100111010101121212222121221211112112121121212221122221211212211212212212211211112121111111111111111111111", "positions_angstrom": [[5.346, 7.885, 5.527], [6.791, 5.822, 5.928], [7.698, 7.812, 12.26], [0.037, 2.566, 6.743], [7.464, 5.08, 10.081], [3.437, 4.273, 8.162], [9.923, 5.509, 16.87], [1.665, 0.792, 5.775], [3.868, 7.831, 13.189], [6.842, 2.203, 9.845], [1.586, 2.216, 6.537], [9.41, 1.053, 9.864], [7.298, 9.568, 14.155], [2.336, 8.826, 7.273], [7.856, 0.893, 9.553], [4.97, 0.476, 13.762], [7.77, 0.373, 6.376], [4.191, 5.452, 5.903], [6.954, 4.358, 12.653], [1.474, 7.513, 7.75], [2.632, 7.805, 12.0], [8.383, 5.905, 6.197], [7.542, 0.557, 7.971], [5.347, 9.317, 7.723], [9.937, 8.491, 5.987], [5.214, 8.133, 8.838], [2.143, 9.734, 5.912], [1.711, 3.265, 10.058], [5.189, 8.595, 12.403], [3.949, 8.432, 9.795], [8.15, 8.19, 13.8], [5.153, 6.782, 7.923], [8.458, 3.424, 8.062], [1.27, 0.954, 15.425], [2.932, 2.97, 8.977], [1.585, 9.696, 10.504], [5.375, 6.476, 6.326], [2.618, 1.244, 12.313], [8.534, 5.994, 7.822], [4.153, 6.344, 13.714], [9.028, 3.075, 6.564], [7.854, 7.179, 14.989], [9.983, 4.728, 9.652], [8.937, 9.77, 6.077], [9.744, 8.578, 13.716], [9.098, 7.178, 5.45], [3.725, 9.862, 5.471], [1.899, 6.135, 6.97], [7.193, 10.433, 10.752], [8.52, 4.809, 8.933], [6.276, 7.774, 11.466], [2.922, 4.879, 6.731], [5.168, 9.394, 6.095], [10.449, 7.977, 7.442], [7.491, 2.292, 16.23], [0.84, 8.941, 5.208], [6.447, 8.109, 9.891], [10.316, 3.095, 11.806], [1.029, 5.474, 11.617], [3.959, 1.572, 13.066], [6.382, 10.398, 5.662], [2.355, 1.893, 7.923], [2.441, 8.37, 10.393], [4.094, 2.049, 9.608], [0.413, 5.247, 15.593], [8.192, 1.866, 5.868], [5.39, 2.487, 10.434], [2.261, 3.598, 5.939], [1.707, 7.32, 9.354], [8.988, 4.465, 5.713], [0.474, 4.219, 10.831], [6.388, 4.921, 11.26], [3.986, 2.442, 23.367], [1.281, 3.928, 16.003], [2.696, 4.195, 23.737], [8.057, 9.393, 19.639], [1.32, 4.194, 22.267], [0.198, 9.444, 21.97], [7.978, 5.937, 21.776], [7.972, 9.439, 21.776], [7.274, 2.88, 17.792], [3.982, 9.442, 23.368], [1.29, 6.605, 15.221], [5.451, 5.943, 21.969], [5.136, 7.692, 23.788], [1.803, 2.244, 17.888], [2.724, 9.442, 21.784], [6.782, 0.37, 12.615], [3.396, 8.722, 14.456], [0.659, 4.052, 18.223], [4.659, 4.371, 16.533], [7.942, 7.691, 23.728], [9.875, 2.391, 18.213], [6.997, 6.121, 18.027], [1.319, 7.695, 22.269], [8.985, 2.083, 15.637], [2.691, 0.692, 23.738], [2.67, 9.377, 19.63], [1.587, 7.699, 20.225], [3.988, 5.942, 23.365], [4.883, 7.892, 16.569], [6.571, 4.194, 22.262], [6.86, 0.82, 19.886], [10.383, 7.695, 23.792], [5.138, 4.193, 23.789], [2.694, 7.695, 23.74], [9.116, 7.668, 19.189], [1.547, 4.344, 20.024], [9.231, 9.442, 23.36], [2.728, 5.946, 21.783], [0.2, 2.445, 21.971], [5.447, 9.444, 21.972], [4.066, 0.802, 16.633], [9.232, 2.443, 23.36], [5.449, 0.945, 18.286], [0.449, 0.583, 18.22], [5.134, 0.694, 23.791], [5.589, 4.275, 18.258], [7.941, 0.695, 23.725], [10.381, 0.693, 23.789], [2.615, 2.154, 16.075], [9.425, 4.425, 19.482], [7.944, 4.196, 23.738], [7.026, 9.018, 17.921], [6.564, 0.694, 22.259], [7.974, 2.451, 21.776], [8.15, 5.918, 19.725], [0.203, 5.945, 21.976], [10.385, 4.192, 23.791], [1.425, 0.431, 20.007], [1.317, 0.694, 22.267], [9.232, 5.941, 23.362], [5.279, 1.83, 11.938], [6.926, 4.153, 20.065], [6.566, 7.694, 22.259], [4.605, 9.848, 19.111], [2.667, 6.03, 19.655], [3.476, 7.708, 18.681], [1.859, 5.789, 17.86], [2.726, 2.44, 21.785], [5.488, 7.652, 18.469], [5.448, 2.444, 21.971], [8.38, 2.496, 19.575], [4.655, 5.704, 19.253], [2.646, 7.735, 16.604], [4.696, 2.613, 18.821], [0.838, 1.167, 10.883], [6.699, 7.715, 20.199], [8.765, 7.598, 16.949], [9.323, 0.421, 19.518], [10.113, 5.089, 14.17], [5.16, 4.556, 14.497], [6.927, 3.342, 15.13], [5.653, 6.312, 11.498], [3.789, 2.773, 14.176], [1.789, 9.519, 17.793], [6.668, 0.894, 16.47], [0.714, 6.872, 13.121], [5.309, 9.752, 15.519], [9.822, 0.18, 14.969], [8.389, 1.292, 13.102], [5.161, 4.049, 10.681], [9.722, 9.72, 16.868], [8.743, 3.415, 13.593]]}, "structure_after_r2SCAN": {"cell_angstrom": [10.5, 10.5, 29.0], "elements": "O O O O O O O O Si O Si O O O Si O Si O O Si O Si O O Si Si Si O O O Si O O O Si O Si O O O Si O O O O O O O O Si Si Si Si O Si O O O O Si O O Si O Si O Si O O O Si Si Hf O O Hf Hf O O O O Hf O O O O O Hf O Hf O O O O Hf O O Hf O Hf O Hf O O O O O O Hf O O O O Hf Hf Hf O Hf O O Hf O O O Hf O Hf O O O Hf Hf O O Hf O Hf O O O Hf O Hf O Gd O Ho O Ho O O Ho O O O O O Ho Ho Gd O O O Ho", "tags": "00101010110110110010100000011110010101010110100010100010111100111010101121212222121221211112112121121212221122221211212211212212212211211112121111111111111111111111", "positions_angstrom": [[5.346, 7.885, 5.527], [6.791, 5.822, 5.928], [7.763, 7.752, 12.144], [0.037, 2.566, 6.743], [7.459, 5.069, 10.071], [3.437, 4.273, 8.162], [10.087, 5.488, 16.744], [1.665, 0.792, 5.775], [3.934, 7.808, 13.152], [6.866, 2.192, 9.838], [1.586, 2.216, 6.537], [9.426, 1.022, 9.846], [7.335, 9.548, 14.002], [2.336, 8.826, 7.273], [7.867, 0.869, 9.544], [4.974, 0.459, 13.7], [7.77, 0.373, 6.376], [4.191, 5.452, 5.903], [6.912, 4.356, 12.621], [1.474, 7.513, 7.75], [2.677, 7.782, 11.981], [8.383, 5.905, 6.197], [7.542, 0.557, 7.971], [5.347, 9.317, 7.723], [9.937, 8.491, 5.987], [5.214, 8.133, 8.838], [2.143, 9.734, 5.912], [1.716, 3.235, 10.046], [5.241, 8.574, 12.356], [3.964, 8.45, 9.794], [8.277, 8.242, 13.635], [5.153, 6.782, 7.923], [8.458, 3.424, 8.062], [1.452, 1.05, 15.77], [2.932, 2.97, 8.977], [1.596, 9.691, 10.496], [5.375, 6.476, 6.326], [2.57, 1.212, 12.324], [8.534, 5.994, 7.822], [4.231, 6.328, 13.712], [9.028, 3.075, 6.564], [8.128, 7.178, 14.803], [9.985, 4.73, 9.653], [8.937, 9.77, 6.077], [9.851, 8.688, 13.446], [9.098, 7.178, 5.45], [3.725, 9.862, 5.471], [1.899, 6.135, 6.97], [7.177, 10.387, 10.685], [8.52, 4.809, 8.933], [6.32, 7.759, 11.409], [2.922, 4.879, 6.731], [5.168, 9.394, 6.095], [10.449, 7.977, 7.442], [7.667, 2.262, 16.063], [0.84, 8.941, 5.208], [6.48, 8.085, 9.835], [10.335, 3.075, 11.765], [1.107, 5.447, 11.562], [3.957, 1.542, 13.004], [6.382, 10.398, 5.662], [2.355, 1.893, 7.923], [2.461, 8.366, 10.391], [4.11, 2.035, 9.55], [0.537, 5.224, 15.439], [8.192, 1.866, 5.868], [5.398, 2.47, 10.385], [2.261, 3.598, 5.939], [1.724, 7.322, 9.348], [8.988, 4.465, 5.713], [0.503, 4.204, 10.806], [6.359, 4.922, 11.226], [4.293, 2.415, 23.124], [1.471, 3.955, 15.846], [3.004, 4.168, 23.494], [8.367, 9.361, 19.413], [1.627, 4.167, 22.024], [0.505, 9.417, 21.728], [8.285, 5.91, 21.534], [8.28, 9.412, 21.533], [7.519, 2.819, 17.632], [4.29, 9.415, 23.125], [1.333, 6.634, 15.055], [5.758, 5.916, 21.727], [5.444, 7.665, 23.546], [2.146, 2.429, 17.891], [3.031, 9.415, 21.542], [6.767, 0.364, 12.532], [3.491, 8.74, 14.395], [0.866, 4.094, 18.08], [4.601, 4.01, 16.44], [8.249, 7.664, 23.486], [10.159, 2.395, 17.974], [7.196, 6.044, 17.798], [1.627, 7.668, 22.026], [9.131, 2.098, 15.388], [2.999, 0.665, 23.496], [2.945, 9.35, 19.424], [1.85, 7.685, 19.994], [4.295, 5.915, 23.122], [5.125, 7.836, 16.37], [6.878, 4.166, 22.019], [7.177, 0.753, 19.69], [10.69, 7.668, 23.55], [5.446, 4.166, 23.547], [3.001, 7.668, 23.498], [9.36, 7.609, 18.962], [1.775, 4.377, 19.848], [9.538, 9.415, 23.117], [3.035, 5.919, 21.541], [0.508, 2.417, 21.728], [5.754, 9.417, 21.729], [4.303, 0.869, 16.558], [9.54, 2.416, 23.118], [5.734, 0.913, 18.152], [0.845, 0.654, 17.957], [5.441, 0.666, 23.549], [5.811, 4.187, 18.099], [8.248, 0.668, 23.482], [10.688, 0.666, 23.546], [2.963, 2.337, 16.125], [9.65, 4.367, 19.318], [8.251, 4.168, 23.495], [7.304, 8.961, 17.715], [6.871, 0.667, 22.017], [8.282, 2.424, 21.534], [8.379, 5.879, 19.489], [0.51, 5.918, 21.733], [10.692, 4.164, 23.548], [1.75, 0.448, 19.764], [1.625, 0.667, 22.024], [9.54, 5.914, 23.12], [5.24, 1.785, 11.859], [7.16, 4.136, 19.833], [6.874, 7.667, 22.016], [4.883, 9.814, 18.903], [2.922, 6.021, 19.452], [3.771, 7.681, 18.524], [2.082, 5.795, 17.672], [3.033, 2.413, 21.542], [5.762, 7.599, 18.249], [5.755, 2.417, 21.729], [8.682, 2.442, 19.353], [4.878, 5.632, 19.0], [2.819, 7.69, 16.45], [5.02, 2.555, 18.79], [0.827, 1.14, 10.842], [6.974, 7.658, 19.961], [8.998, 7.605, 16.742], [9.625, 0.366, 19.168], [10.208, 5.045, 14.036], [5.207, 4.497, 14.436], [7.024, 3.381, 15.072], [5.63, 6.318, 11.425], [3.861, 2.794, 14.052], [2.048, 9.477, 17.615], [6.88, 0.851, 16.291], [0.713, 6.878, 13.009], [5.422, 9.764, 15.426], [10.164, 0.218, 14.823], [8.307, 1.383, 12.915], [5.152, 4.031, 10.635], [9.964, 9.604, 16.56], [8.763, 3.437, 13.474]]}, "notes_on_the_results": {"known_limit": "Where our DFT code holds a lanthanide's 4f shell in the core, it uses pslibrary's PAW files with an added f projector. That projector was set by agreement with VASP, so a repeat in VASP isn't wholly independent. "}, "run_times": ["melt and quench of 2 cells with the learned potential PET-MAD, 64 runs (164 atoms): 2,476 to 5,236 s each on 4 vCPUs (AMD EPYC, Intel Xeon).", "r²SCAN relaxation in VASP, 128 runs (164 atoms): 1,748 to 6,874 s each on 16 vCPUs (AMD EPYC, Intel Xeon).", "HSE06 single point in VASP, 4 runs (164 atoms): 1,313 to 2,103 s each on 16 vCPUs (AMD EPYC, Intel Xeon)."]}